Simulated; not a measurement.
{"formula": "BaMg2Sb2", "space_group": "P-3m1", "property": "lattice thermal conductivity", "of": {"temperature_K": 600}, "method": {"name": "the phonons' Boltzmann equation with three-phonon, four-phonon and isotope scattering, and wave-like tunnelling between branches, on forces from r²SCAN+rVV10", "program": "The DFT code, phono3py 4.13 and FourPhonon 1.3, with our own scripts for the force constants", "known_error": "In our test of r²SCAN near 300 K on 44 crystals that are bonded in three dimensions, it lay typically 13% above single crystals' measured values and 50% above polycrystals', and one in ten was off by a factor of 2."}, "notes": ["The conductivity is a mean over directions, for the perfect lattice as it is at 0 K, whether or not that survives to this temperature.", "The force constants were fitted to the forces in 114 randomly displaced supercells, with Born charges found by perturbation theory with r²SCAN.", "The strongest bonds set the cubic forces' share, which says little of a loosely held atom.", "The carriers' medians are weighted by the heat that each mode carries, and that of the free path needn't be the product of the other two. These medians follow whichever modes still carry the heat, so more scattering can raise them.", "Branches are counted from the lowest at each wavevector.", "The phonons' mesh has 2,601 wavevectors, and a listed mode's share of the heat is that of all its equivalent wavevectors together. The modes nearest Γ also stand for the longer waves that the mesh misses, so their shares, and those of the lowest frequencies, depend on the mesh. The four-phonon rates are sampled at random, so the lifetime and share of a mode that is scattered mostly that way can be far off.", "Tunnelling between branches is in the conductivity, and is left out of the shares of the heat and of the medians.", "The grains' walls are taken to scatter every phonon. The values by axis within one grain have the bulk crystal's tunnelling.", "Wavevectors q are in the reciprocal axes of the conventional cell.", "The values leave out spin–orbit coupling.", "The remaining notes are on the crystal's structure and ground state.", "Without spin–orbit coupling, a narrow gap in r²SCAN+rVV10 of a compound of Sb, Te, Hg or Tl can be too wide as well as too narrow.", "With spin–orbit coupling a gap in r²SCAN+rVV10 is usually too narrow, so it needn't be nearer the real one than the gap without."], "caution": "The crystal's structure or ground state is in some doubt; see the notes after the results.", "values": {"conductivity_W_per_m_K": 3.3, "conductivity_by_axis_W_per_m_K": {"a": 3.4, "b": 3.4, "c": 3.2}, "isotopically_pure_conductivity_W_per_m_K": 3.4, "conductivity_in_100_nm_grains_W_per_m_K": 2.5, "conductivity_by_axis_within_one_100_nm_grain_W_per_m_K": {"a": 2.6, "b": 2.6, "c": 2.4}, "frequency_below_which_heat_is_carried_in_100_nm_grains_cm-1": {"50%": 60, "90%": 95}, "percent_of_heat_by_the_lowest_three_branches_in_100_nm_grains": 71, "lattice_thermal_diffusivity_mm2_per_s": 2.6, "isochoric_heat_capacity_MJ_per_m3_K": 1.27, "heat_carriers": {"median_free_path_nm": 22, "median_speed_km_per_s": 1.9, "median_lifetime_ps": 12, "percent_of_heat_capacity_that_carries_half_the_heat": 3.9}, "frequency_below_which_heat_is_carried_cm-1": {"50%": 55, "90%": 90}, "percent_of_heat_by_frequency_cm-1": {"0 to 20": 12, "20 to 40": 17, "40 to 60": 30, "60 to 80": 24, "80 to 100": 11, "100 to 120": 3, "over 120": 2}, "percent_of_heat_by_branch": {"1": 31, "2": 24, "3": 21, "4": 8, "5": 7, "6": 3, "7 to 15": 6}, "modes_that_carry_the_most_heat": [{"branch": 3, "at": "q = (1/17, 0, 0)", "equivalent_wavevectors": 6, "frequency_cm-1": 20, "speed_km_per_s": 4.2, "lifetime_ps": 39, "percent_of_heat": 2.3}, {"branch": 2, "at": "q = (1/17, 0, 1/9)", "equivalent_wavevectors": 6, "frequency_cm-1": 16, "speed_km_per_s": 2.4, "lifetime_ps": 100, "percent_of_heat": 1.7}, {"branch": 1, "at": "q = (0, 1/17, 1/9)", "equivalent_wavevectors": 6, "frequency_cm-1": 16, "speed_km_per_s": 2.5, "lifetime_ps": 90, "percent_of_heat": 1.6}, {"branch": 1, "at": "q = (1/17, 0, 0)", "equivalent_wavevectors": 6, "frequency_cm-1": 12, "speed_km_per_s": 2.5, "lifetime_ps": 73, "percent_of_heat": 1.5}, {"branch": 1, "at": "q = (1/17, 0, 1/9)", "equivalent_wavevectors": 6, "frequency_cm-1": 14, "speed_km_per_s": 2.1, "lifetime_ps": 110, "percent_of_heat": 1.4}, {"branch": 3, "at": "q = (0, 0, 1/9)", "equivalent_wavevectors": 2, "frequency_cm-1": 18, "speed_km_per_s": 4.0, "lifetime_ps": 57, "percent_of_heat": 1.1}, {"branch": 3, "at": "q = (0, 1/17, 1/9)", "equivalent_wavevectors": 6, "frequency_cm-1": 26, "speed_km_per_s": 3.9, "lifetime_ps": 24, "percent_of_heat": 1.1}, {"branch": 2, "at": "q = (1/17, 0, 0)", "equivalent_wavevectors": 6, "frequency_cm-1": 12, "speed_km_per_s": 2.7, "lifetime_ps": 44, "percent_of_heat": 1.0}], "heat_capacity_weighted_anharmonic_linewidth_percent_of_frequency": 2.0, "cubic_forces_at_classical_thermal_displacements_percent_of_harmonic": 28, "four_phonon_percent_of_heat_carrying_phonons_scattering": 20, "tunnelling_percent_of_conductivity": 2}, "structure": {"cell": {"a": 4.773, "c": 8.145}, "sites": [["Ba", "1a", 0, 0, 0], ["Mg", "2d", "1/3", "2/3", 0.3764], ["Sb", "2d", "1/3", "2/3", 0.7316]], "relaxed_in": "r²SCAN+rVV10", "starting_structure": "a measured one from the Crystallography Open Database"}, "ground_state": {"method": "r²SCAN+rVV10", "program": "dft", "energy_above_hull_meV_per_atom": 0, "magnetic_order": "none"}, "notes_on_the_results": {"notes": ["The conductivity would be 32% higher without four-phonon scattering, and unchanged in the relaxation-time approximation.", "Our own correction for the longest sound waves, which phono3py's mesh samples poorly, gives 6% of the conductivity.", "By the fitted force constants, the lowest optical mode at Γ is 73 cm⁻¹, moving the atoms mostly perpendicular to c, with 89% of its kinetic energy on Sb and 11% on Mg; and the lowest mode of the waves that double the cell, at A, is 43 cm⁻¹, moving the atoms mostly perpendicular to c, with 49% of its kinetic energy on Ba and 46% on Sb.", "A separate calculation of its harmonic spectrum, by frozen waves, found no imaginary mode at its own wavevectors.", "The remaining notes are on the crystal's structure and ground state.", "Learned potentials relaxed some other structures of this formula and put them higher, and DFT didn't calculate them, so one may still be lower."]}, "run_times": {"this_property": ["Drawing of randomly displaced supercells: 1 s on 4 vCPUs (AMD EPYC).", "r²SCAN+rVV10 single point, 56 runs: from 7 s (30 atoms, 2×2×2 k-mesh) to 20 s (30 atoms, 18 k-points) on 16 vCPUs, summing to 9.7 min.", "r²SCAN+rVV10 single point, 62 runs: from 13 s (20 atoms, 2×2×2 k-mesh) to 33 s (25 atoms, 8 k-points) on 4 vCPUs, summing to 20 min.", "r²SCAN DFPT permittivity and Born charges with their ground state (5 atoms, 144 k-points, 726-point k-mesh for the density and further k-points of its own for the field's response): 1.8 min on 4 vCPUs (AMD EPYC).", "phono3py and FourPhonon, phonon Boltzmann transport with three-phonon scattering and randomly sampled four-phonon processes, after a fit of force constants to given forces (5 atoms, 2,601 three-phonon q-points): 4.7 min on 16 vCPUs (AMD EPYC).", "Together these used 5.3 vCPU-hours."]}}